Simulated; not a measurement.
{"formula": "Pb3GeO5", "space_group": "P2_1", "property": "point defect", "of": {"defect": "Al on Ge's site"}, "method": {"name": "r²SCAN supercell at one k-point, searched from several starting structures in PBEsol, relaxed in VASP, given its energies by single points in our DFT code, corrected for its size, and set against HSE06's band edges", "program": "VASP 6.6.1 for the supercells' structures, with our DFT code for their energies, our DFT code for the band edges and the permittivity, and pydefect 0.10.1 for the correction", "known_error": "Twenty-four acceptors' levels were 0.26 eV from measured ones on average, and mostly too deep, and localised holes were up to 0.8 eV too deep; formation energies were 0.5 eV off for Schottky and Frenkel pairs, nearly all in halides, and a like calculation of neutral oxygen vacancies was 0.8 eV off. All those tests but the oxygen vacancies' had VASP's energies for the supercells, and not our DFT code's. The cells weren't relaxed again in our DFT code, which would usually change the energies only slightly."}, "notes": ["Charges from +1 to −1 were calculated, in a supercell of 72 atoms whose images lie 11.1 Å apart. There, at one mean-value k-point, away from Γ, VASP relaxed eight defect structures with PBEsol, and then, with r²SCAN, the best at each charge that the defect held. A relaxation stops, often at its first step in the second functional, once it is predicted to gain under 4 meV more in the first or 8 meV in the second, and that gain is counted. One that runs out of steps may have up to 50 meV left. The size correction (after Kumagai and Oba) uses a static permittivity of 12 to 28 by axis.", "Only the nearest neighbours are listed, so longer bonds may be left out. In such a compound of Pb, HSE06's gap may be too wide as well as too narrow, and the levels' depths err with it. The edges' error also passes into the formation energies of charged states, and of those with a shallow or localised carrier.", "The remaining notes are on the crystal's structure and ground state.", "The gap in r²SCAN is typically 20 to 30% too narrow, by our tests.", "With spin–orbit coupling a gap in r²SCAN is usually too narrow, so it needn't be nearer the real one than the gap without."], "caution": "Some of these results are doubtful; see the notes after them.", "structure": {"cell": {"a": 5.314, "b": 10.552, "c": 5.543, "beta": 93.17}, "sites": [["Pb", "2a", 0.0058, 0, 0.019], ["Pb", "2a", 0.0146, 0.7332, 0.4953], ["Pb", "2a", 0.476, 0.2487, 0.0526], ["Ge", "2a", 0.4758, 0.0082, 0.5536], ["O", "2a", 0.1248, 0.6936, 0.8933], ["O", "2a", 0.2, 0.5434, 0.4029], ["O", "2a", 0.3332, 0.0691, 0.8109], ["O", "2a", 0.3296, 0.0904, 0.3058], ["O", "2a", 0.4265, 0.8446, 0.5323]], "relaxed_in": "r²SCAN", "starting_structure": "a measured one from the Crystallography Open Database"}, "values": {"host_band_gap_eV": 3.31, "stable_charges": [0, -1], "further_charges_may_be_stable": true, "transition_levels": [{"charges": "0/-1", "above_valence_band_eV": 0.64, "below_conduction_band_eV": 2.66, "kind": "hole localised at the defect"}], "formation_energy_with_fermi_level_at_valence_band_top_eV": {"0": 1.41, "-1": 2.05}, "formation_energy_with_fermi_level_in_mid_gap_eV": 0.4, "growth_for_these_energies": {"favours_the_defect": "most", "chemical_potentials_from_elements_at_0_K_eV": {"Al": -6.62, "Ge": -3.59}, "in_equilibrium_with": ["O₂ gas at 1000 K and 1 bar", "solid PbO from the Materials Project", "solid Al₂O₃ from the Materials Project"]}, "unpaired_electrons": {"0": 1, "-1": 0}}, "ground_state": {"method": "r²SCAN", "program": "our DFT code", "energy_above_hull_meV_per_atom": 0, "magnetic_order": "none"}, "notes_on_the_results": {"notes": ["Aligned by the mean electrostatic potential, HSE06's valence-band top lies 0.41 eV below r²SCAN's, and its conduction-band bottom 0.14 eV above r²SCAN's, whose gap is 2.76 eV with the supercell's settings. These values leave out spin–orbit coupling, which narrows the ground state's gap by 0.17 eV. Unless it is said below, a deep level stays put while those edges move, so its depth changes by that edge's shift.", "The formation energies and levels are from single points in our DFT code with r²SCAN, at the same k-point, on the structures that VASP relaxed: the perfect cell's and the defect's at charges of +1, 0 and −1, and also as the trapped hole distorts it. The elements' energies are our DFT code's too, as the chemical potentials are. The structures, the spins, the orbitals that decide which states count and the relaxation that follows a capture are VASP's. So are r²SCAN's own gap and band edges above, and the energy by which the perfect crystal traps a carrier, which therefore compares only roughly with the energies here.", "At the level (0/−1) the hole is localised on and around one Pb (one with 4 O neighbours). Its energy is taken from the orbital that it empties, in the distorted cell with that orbital filled, since r²SCAN would spread it out, and moves with the valence-band top from r²SCAN to HSE06. In our tests holes that spread this far over their neighbours came out 0.2 to 0.3 eV too deep in a cell of the usual size. It isn't known whether the defect can turn positive, since no starting structure put a second hole into the first one's distortion.", "At a charge of −1, it has 4 O at 1.77 Å, where Ge had 4 O at 1.76 Å. At a charge of 0 the defect has the localised hole. 26% of its orbital is on one Pb, with 49% in all on three O nearby. The Pb's 4 bonds to O, of 2.21 to 2.62 Å, shorten by between 0.07 and 0.27 Å. The Pb moves 0.24 Å relative to those neighbours.", "The following capture's numbers are only for information, and aren't settled, since the carrier is loosely trapped, and in GaN such a one's emission came out 0.8 eV too low. At a charge of 0 the defect can capture an electron from the conduction-band bottom, which frees 2.66 eV. The atoms then move, by 4.9 amu^½ Å in mass-weighted distance, and give 0.79 eV to phonons, so the emission peaks at 1.87 eV. Of that relaxation, 0.26 eV is the correction for the cell's size, mostly for the ions' polarisation beyond it. The motion and its forces are only those within the cell. By the forces that set off that motion, the phonons' mean energy is 50 meV, and so the Huang–Rhys factor is 16. That makes the band 0.47 eV wide at half its height in the cold, and 0.54 eV at 300 K. The two states' parabolas cross 1.1 eV up, which is the classical barrier to capture without light. Any error in HSE06's gap passes into these energies.", "By this method a hole also traps itself in the perfect crystal, by 0.31 eV, so no more than the rest of its depth binds it to the defect.", "O₂ is taken as no richer than at 1000 K and 1 bar, and all else is at 0 K. With the Fermi level less than 1.26 eV below the conduction-band bottom its energy is below zero, so it would form until it had pushed the Fermi level back.", "The remaining notes are on the crystal's structure and ground state.", "Learned potentials relaxed some other structures of this formula and put them higher, and DFT didn't calculate them, so one may still be lower."]}, "run_times": {"this_property": ["Our DFT code, r²SCAN single point (18 atoms, 36 k-points): 20 s on 4 vCPUs (Intel Xeon 6975P-C).", "Our DFT code, HSE06 single point with band energies (18 atoms, 45 k-points, bands at 2 k-points): 2.7 min on 16 vCPUs (AMD EPYC).", "Our DFT code, r²SCAN single point with band energies (18 atoms, 64 k-points, bands at 4 k-points): 16 s on 4 vCPUs (AMD EPYC).", "Our DFT code, r²SCAN DFPT Γ-point phonons, permittivity and Born charges with their ground state (18 atoms, 48 k-points, further k-points of its own for the field's response): 83 s on 16 vCPUs (AMD EPYC).", "pydefect, finite-size charge corrections, 14 runs: 2 to 4 s each on 4 vCPUs (AMD EPYC), summing to 38 s.", "Our DFT code, r²SCAN single point, 5 runs (72 atoms, 1 k-point): from 33 s to 2.8 min (spin-polarised) on 4 vCPUs (Intel Xeon), summing to 6.2 min.", "Our DFT code, r²SCAN single point with band energies (18 atoms, 64 k-points, bands at 14 k-points): 76 s on 4 vCPUs (Intel Xeon).", "Its runs, timed or not, include those on the perfect crystal, and any on an element, but not those behind its hull of competing phases."]}}